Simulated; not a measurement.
{"formula": "Ni6B2As", "space_group": "Immm", "property": "orbital make-up of the electronic states", "method": {"name": "r²SCAN, with Löwdin's projections of the states", "program": "our DFT code", "known_error": "In our tests on 61 crystals, our DFT code and VASP agreed within 0.05 eV on a centre and 1 point on a share nine times in ten, but another choice of orbitals often changes a share by 10 to 60% of itself, and typically moves a centre by 0.1 eV, or by 0.3 for an early metal's d and 0.7 for a metal's p."}, "notes": ["Our DFT code projects the states on free atoms' orbitals, made orthogonal by Löwdin's method, and our own script averages over energy, so counts and shares are approximate.", "A shell's centre is the mean energy of the middle 80% of its filled states, over all its element's atoms, and its marks are the means around their 10% and 90% points. Its count includes its share of the bonds, so a formally empty shell has one too.", "Energies are from the Fermi level, and states are counted down to −12 eV, or −17 for B 2p, As 4s and As 4p. A shell may have gaps between its marks, so its centre is a mean and needn't be a level. Weight in a distant band can pull a mark far out, and the centre too.", "Densities of states are of both spins, and are converged to about 5%, except beside narrow peaks and in dips. Those at the Fermi level are averaged over about 0.1 eV, so beside a steep edge they take in its tail.", "The rest of the states lies in shells that aren't named, such as most elements' outer s, or in no orbital, as between the atoms. Most metals' empty p shells aren't projected on, so their neighbours' counts and shares take in part of that weight."], "values": {"filled_shells": {"Ni 3d": {"electrons_per_atom": 8.8, "centre_eV": -2.32, "lower_mark_eV": -4.6, "upper_mark_eV": -0.8}, "B 2p": {"electrons_per_atom": 2.8, "centre_eV": -5.47, "lower_mark_eV": -9.3, "upper_mark_eV": -2.3}, "As 4s": {"electrons_per_atom": 1.6, "centre_eV": -13.22, "lower_mark_eV": -14.5, "upper_mark_eV": -6.8}, "As 4p": {"electrons_per_atom": 3.7, "centre_eV": -6.03, "lower_mark_eV": -8.4, "upper_mark_eV": -2.6}}, "states_at_the_fermi_level_per_eV_per_atom": 0.54, "mean_states_per_eV_per_atom_in_ranges_from_the_fermi_level": {"−1.5 to 0 eV": 1.26, "−0.3 to 0 eV": 0.56, "0 to 0.3 eV": 0.51, "0 to 1.5 eV": 0.38}, "shares_at_the_fermi_level_percent": {"Ni 3d": 73, "B 2p": 11, "As 4p": 7, "As 4s": 1, "the rest": 8}, "states_at_the_fermi_level_per_eV_per_atom_of_its_element": {"Ni 3d": 0.59, "B 2p": 0.26, "As 4s": 0.053, "As 4p": 0.31}}, "structure": {"cell": {"a": 6.681, "b": 6.89, "c": 7.605}, "sites": [["Ni", "8l", 0, 0.2992, 0.239], ["Ni", "8m", 0.1869, 0, 0.172], ["Ni", "8n", 0.2956, 0.3131, 0], ["B", "4g", 0, 0.146, 0], ["B", "4i", 0, 0, 0.3797], ["As", "2b", 0, 0.5, 0.5], ["As", "2d", 0.5, 0, 0.5]], "relaxed_in": "r²SCAN", "starting_structure": "a calculated one from the Alexandria database"}, "ground_state": {"method": "r²SCAN", "program": "our DFT code", "energy_above_hull_meV_per_atom": 82, "magnetic_order": "none"}, "notes_on_the_results": {"notes": ["Within 1.5 eV of the Fermi level the density of states, per eV and atom and averaged over about 0.1 eV, is highest (1.85) at −1.20 eV. Within 1.5 eV of the Fermi level it is lowest (0.25) at +1.40 eV."]}, "run_times": {"this_property": ["Our DFT code, r²SCAN single point with density of states (18 atoms, 8×8×8 k-mesh, 14×14×14 k-mesh for the density of states): 2.0 min on 16 vCPUs (Intel Xeon)."]}}